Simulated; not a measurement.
{"step": "H in the O vacancy + H on a nearby anion → the vacancy + H₂, in a cell of charge +2", "site": "a vacancy of O", "place": "5.4 Å into the amorphous HfO₂ from interface 1, amorphous InGaZn₄O₇ under amorphous HfO₂", "stack": "amorphous HfO₂ on amorphous InGaZn₄O₇", "series": ["the reactions of one O vacancy (at O96, a vacancy of O) in a stack of amorphous HfO₂ on amorphous InGaZn₄O₇, by the reagent", "the step H in the O vacancy + H on a nearby anion → the vacancy + H₂, in a cell of charge +2, at the O vacancy of amorphous HfO₂ in a stack of amorphous HfO₂ on amorphous InGaZn₄O₇, by its depth at interface 1, amorphous InGaZn₄O₇ under amorphous HfO₂"], "model": "The clean cell has 263 atoms and is 11.0 × 11.0 Å in the plane. It repeats 14 Å of amorphous InGaZn₄O₇ and 12 Å of amorphous HfO₂, with no vacuum. The periodic stack has 14 Å of amorphous InGaZn₄O₇ and 12 Å of amorphous HfO₂, with two abrupt interfaces and no hydrogen. Both glasses were melted and quenched together, with walls to keep their cations from mixing, on the learned potential NEP89, and then annealed on the learned potential PET-MAD, while a restraint kept the layers from polarising along the normal. This one was chosen from 10 that r²SCAN relaxed, by their energies, gaps, built-in fields and odd coordinations. r²SCAN aged it by keeping whichever of 560 local disturbances lowered it, and relaxed its atoms and its period at a fixed area. It is one model of many possible local structures.", "method": "Plane-wave PAW DFT in our DFT code, with waves that fade out about a cutoff of 510 eV and end at 561, the one k-point (¼, ¼, ¼) and 0.01 eV of Gaussian smearing. A model of springs sketched routes for this step, with its possible partners and the sides from which they meet. A learned potential followed those, and proposed 4 routes. The meta-GGA r²SCAN took a single point at each one's top, and relaxed the ends of the lowest 2, with all atoms free in a fixed lattice. It ran a climbing-image nudged elastic band of five inner images on 1 of them. The screened hybrid HSE06 then relaxed that route's ends and band again. The values in the double range-separated hybrid HISS are single points on HSE06's structures. A charge's periodic images are removed by this study's own solution of Komsa and Pasquarello's model for layered dielectrics. A band edge is the bulk's in the same functional, lined up by the potential in its layer. Every functional's start, top and end were solved with a search for lower electronic states. This is one step at one site of one model, and another mechanism can be lower. The energies have no vibrations, tunnelling or temperature.", "known_errors": "Against 10 measured activation energies of H₂'s reaction with dangling bonds and of the H's loss, with zero-point terms, HSE06 was 0.35 eV off on average (16% of their size). That missed our marks, but beat predicting no change between like cases. The others' mean misses were: HISS 0.36 eV (17%), r²SCAN 0.39 eV (18%). At the Si and Ge of a channel, its barriers counted from H₂ in the gas were on average 0.33 eV too low (21%), and its energies to free an H atom 0.48 eV too high (18%). Some of the measured barriers count from H₂ dissolved in the oxide, which could move that first error by 0.1 eV (6%) either way. Those are all in Si, SiGe, SiC or SiO₂, and no other material's, passivant's or step's energy was checked. In 162 cases drawn at random, a wider search from another seed found a top over 0.1 eV lower in r²SCAN for 11, by up to 1.05 eV (65% of its barrier). In 124 cases, VASP's r²SCAN barrier on the same structures differed by 0.01 eV on average (0.9%).", "notes": ["In HSE06 O125 has left its own site at the end, and lies 0.3 Å from the vacancy's. So the vacancy has moved, and the energies that use the end include that move."], "conventions": "The reaction energy is the end's less the start's. Each is this route's own local minimum, with the reactants or the products side by side, and their lowest form can lie well under it. Atoms keep their numbers in the clean stack, but for added ones and the site's own H, which follow those, and z runs across the layers. Each near atom is given in one periodic image, so a bond may cross the cell's edge. An IAO charge is an atom's charge in our DFT code's intrinsic atomic orbitals. This thin cell's gap is wider than the bulk's, so it can hold a carrier on atoms that it would leave in a thick layer.", "bonds_in_HSE06": {"broken": ["O125–Hf154", "O125–Hf156", "Hf165–H264", "Hf176–H264", "O262–H265"], "formed": ["O125–Hf149", "O125–Hf165", "Hf171–O227", "H264–H265"]}, "barrier_eV": {"HSE06": 1.26, "HISS": 1.39, "r²SCAN": 1.14}, "reverse_barrier_eV": {"HSE06": 0.33, "HISS": 0.41, "r²SCAN": 0.31}, "reaction_energy_eV": {"HSE06": 0.92, "HISS": 0.98, "r²SCAN": 0.83}, "agreement_of_the_functionals": {"spread_of_the_barrier": "0.25 eV, or 20% of HSE06's barrier", "all_give_the_reaction_energy_one_sign": true}, "paths": {"HSE06": {"distance_along_it_angstrom": [0.0, 0.89, 1.69, 2.53, 3.34, 4.14, 4.97], "uncorrected_energy_eV": [0.0, 0.22, 0.38, 0.67, 1.26, 1.01, 0.94], "lengths_angstrom": {"O125–Hf149": [3.72, 3.3, 2.96, 2.55, 2.24, 2.15, 2.12], "O125–Hf154": [2.16, 2.49, 3.14, 3.37, 3.65, 3.91, 4.14], "O125–Hf156": [1.98, 1.99, 2.06, 2.27, 2.84, 3.3, 3.65], "O125–Hf165": [3.46, 2.99, 2.39, 2.29, 2.2, 2.14, 2.11], "Hf149–H264": [2.16, 2.19, 2.16, 2.11, 2.16, 2.38, 2.35], "Hf165–H264": [2.14, 2.09, 2.06, 2.09, 2.44, 2.56, 2.69], "Hf171–O227": [3.15, 3.1, 3.01, 2.85, 2.81, 2.78, 2.71], "Hf176–H264": [2.23, 2.31, 2.52, 2.95, 3.32, 3.72, 4.11], "O262–H265": [0.97, 0.97, 0.97, 0.98, 1.3, 1.77, 1.87], "H264–H265": [2.68, 2.44, 2.13, 1.58, 0.92, 0.76, 0.76]}}, "r²SCAN": {"distance_along_it_angstrom": [0.0, 0.73, 1.57, 2.53, 3.22, 4.22, 5.19], "uncorrected_energy_eV": [0.0, 0.12, 0.36, 0.61, 1.14, 0.93, 0.84], "lengths_angstrom": {"O125–Hf149": [3.72, 3.4, 3.02, 2.6, 2.36, 2.16, 2.12], "O125–Hf154": [2.16, 2.32, 3.03, 3.33, 3.55, 3.87, 4.14], "O125–Hf156": [1.98, 1.99, 2.04, 2.2, 2.54, 3.23, 3.65], "O125–Hf165": [3.48, 3.17, 2.49, 2.33, 2.24, 2.16, 2.12], "Hf149–H264": [2.17, 2.19, 2.2, 2.14, 2.24, 2.4, 2.37], "Hf165–H264": [2.14, 2.1, 2.06, 2.11, 2.41, 2.53, 2.69], "Hf171–O227": [3.16, 3.11, 3.05, 2.88, 2.86, 2.79, 2.71], "Hf176–H264": [2.22, 2.27, 2.41, 2.82, 3.09, 3.65, 4.11], "O262–H265": [0.97, 0.97, 0.97, 0.99, 1.4, 1.79, 1.89], "H264–H265": [2.68, 2.5, 2.25, 1.55, 0.87, 0.76, 0.75]}}}, "hydrogen's_vibrations_in_r²SCAN": {"moving_atoms_with_all_others_held": ["H264", "H265"], "harmonic_modes_per_cm": {"start": [715, 785, 951, 1076, 1227, 3504], "top": [260, 478, 855, 1113, 1359, 2446], "end": [429, 497, 645, 723, 981, 4151]}, "note": "The top's unstable mode needs atoms that are held here, so it isn't among these, and the top's zero-point term keeps a mode too many.", "zero_point_energy_to_add_eV": {"barrier": {"H": -0.108, "D": -0.077}, "reverse_barrier": {"H": -0.057, "D": -0.04}, "reaction_energy": {"H": -0.051, "D": -0.036}}}, "rates": {"about": "Estimates as (kT/h) exp(−barrier/kT), with any zero-point term above, and with no entropy or tunnelling. They are for atoms that already lie as at that end, so the supply of a reactant isn't in them. A barrier under 0.15 eV has none, nor has a path with no top between its ends, or an end that is held or that lies over a dip. The isotope ratio is from the harmonic partition functions of the modes above. An error of 0.1 eV is a factor of 18 at 125 °C, and of 6 at 400 °C.", "forward at 125 °C": {"log10_per_second": {"HSE06": -1.7, "HISS": -3.3, "r²SCAN": -0.1}, "spread_in_decades": 3.2, "rate_over_that_with_D_for_every_moving_H": 2.1}, "forward at 400 °C": {"log10_per_second": {"HSE06": 4.5, "HISS": 3.5, "r²SCAN": 5.4}, "spread_in_decades": 1.9, "rate_over_that_with_D_for_every_moving_H": 1.5}, "reverse at 125 °C": {"log10_per_second": {"HSE06": 9.5, "HISS": 8.5, "r²SCAN": 9.7}, "spread_in_decades": 1.2, "rate_over_that_with_D_for_every_moving_H": 1.7}, "reverse at 400 °C": {"log10_per_second": {"HSE06": 11.1, "HISS": 10.5, "r²SCAN": 11.3}, "spread_in_decades": 0.8, "rate_over_that_with_D_for_every_moving_H": 1.4}}, "electrons_in_HSE06": {"gap of amorphous InGaZn₄O₇, eV": 2.47, "start": {"iao_charges": {"H264": -0.36, "H265": 0.39, "Hf165": 1.48, "Hf176": 1.53, "Hf149": 1.53, "O262": -0.78}, "localised orbitals over the valence edge of amorphous InGaZn₄O₇": [{"eV": 5.01, "spin": "both", "filling": 0.0, "largest_shares": {"H264": 0.08, "Hf165": 0.08, "Hf176": 0.07, "Hf149": 0.06}}]}, "top": {"iao_charges": {"H264": -0.21, "H265": 0.21, "Hf165": 1.51, "Hf176": 1.52, "Hf149": 1.53, "O262": -0.77}, "localised orbitals over the valence edge of amorphous InGaZn₄O₇": [{"eV": 5.3, "spin": "both", "filling": 0.0, "largest_shares": {"Hf165": 0.13, "Hf176": 0.06, "Hf149": 0.04, "O82": 0.03}}]}, "end": {"iao_charges": {"H264": -0.04, "H265": 0.09, "Hf165": 1.53, "Hf176": 1.53, "Hf149": 1.57, "O262": -0.8}}}, "ends_in_HSE06": {"start": [{"atom": "H264", "bonds_angstrom": {"Hf165": 2.141, "Hf149": 2.163, "Hf176": 2.23}, "bond_angles_degrees": [104.1, 109.8, 136.1]}, {"atom": "H265", "bonds_angstrom": {"O262": 0.971}}, {"atom": "Hf165", "bonds_angstrom": {"O119": 1.96, "O112": 2.038, "O227": 2.053, "H264": 2.141, "O114": 2.146, "O82": 2.152}}, {"atom": "Hf176", "bonds_angstrom": {"O199": 1.973, "O234": 2.018, "O125": 2.08, "O185": 2.178, "H264": 2.23, "O80": 2.258, "O82": 2.711}}, {"atom": "Hf149", "bonds_angstrom": {"O187": 1.924, "O219": 1.981, "O135": 2.022, "O114": 2.046, "H264": 2.163, "O262": 2.686}}, {"atom": "O262", "bonds_angstrom": {"H265": 0.971, "Hf172": 2.206, "Hf170": 2.24, "Hf149": 2.686}, "bond_angles_degrees": [93.0, 93.2, 98.9, 99.9, 113.7, 148.0]}], "end": [{"atom": "H264", "bonds_angstrom": {"H265": 0.756, "Hf149": 2.35}, "bond_angles_degrees": [82.1]}, {"atom": "H265", "bonds_angstrom": {"H264": 0.756}}, {"atom": "Hf165", "bonds_angstrom": {"O119": 2.008, "O112": 2.043, "O227": 2.077, "O125": 2.108, "O114": 2.128, "O82": 2.219, "O75": 2.79}}, {"atom": "Hf176", "bonds_angstrom": {"O234": 1.974, "O199": 2.018, "O125": 2.045, "O80": 2.099, "O185": 2.286, "O82": 2.408}}, {"atom": "Hf149", "bonds_angstrom": {"O187": 1.972, "O219": 1.996, "O114": 2.097, "O135": 2.108, "O125": 2.115, "H264": 2.35, "O262": 2.642}}, {"atom": "O262", "bonds_angstrom": {"Hf170": 2.02, "Hf172": 2.032, "Hf149": 2.642}, "bond_angles_degrees": [94.7, 120.4, 144.9]}]}, "near_atoms_in_HSE06_angstrom": {"start": {"H265": [0.34, -0.71, -0.05], "H264": [-1.04, 1.57, 0.15], "O262": [0.73, -0.21, -0.78], "Hf149": [1.0, 2.01, 0.71], "O187": [2.26, 0.63, 1.16], "Hf170": [-0.28, -1.23, -2.5], "O125": [-1.9, 3.91, -0.64], "Hf172": [2.85, -0.77, -0.54], "O239": [-1.92, -1.61, -1.26], "O113": [-0.86, -2.36, 1.31], "O234": [-1.34, 0.74, -2.6], "O115": [1.9, -2.16, 0.67], "O227": [-1.01, 0.12, 2.78], "Hf165": [-2.12, 1.67, 2.0], "O114": [-0.11, 2.29, 2.4], "Hf176": [-2.39, 2.1, -1.55], "O250": [0.45, -2.96, -1.39], "O219": [1.91, 2.87, -0.84], "Hf177": [-0.24, -1.71, 3.21], "O75": [-3.24, -0.91, 1.43], "O206": [1.49, -0.27, 3.64], "O71": [2.83, 0.2, -2.5], "Hf157": [0.46, -3.85, 0.61], "O225": [0.42, 0.02, -4.14], "O80": [-3.83, 0.36, -1.48], "O82": [-3.85, 1.75, 0.72], "O185": [-1.0, 3.27, -2.74], "O135": [1.71, 3.71, 1.55], "O112": [-2.12, 3.69, 2.26], "O119": [-3.22, 1.47, 3.61], "Hf171": [-3.84, -1.13, 3.39], "O199": [-3.91, 2.91, -2.5], "Hf156": [-2.41, 5.13, 0.83], "Hf154": [-0.93, 5.2, -2.07], "Hf167": [-4.25, 1.82, -4.3]}, "top, those over 0.1 Å from the start": {"H265": [0.0, 0.0, 0.0], "H264": [-0.47, 0.35, 0.71], "O262": [0.76, -0.28, -1.02], "Hf149": [0.84, 2.06, 0.65], "O187": [2.18, 0.63, 1.05], "O125": [-1.29, 2.54, 0.13], "Hf172": [2.71, -0.77, -0.57], "O239": [-1.99, -1.76, -1.28], "O113": [-0.91, -2.52, 1.29], "O234": [-1.41, 0.72, -2.53], "O115": [1.87, -2.28, 0.59], "O227": [-1.19, 0.05, 2.94], "O114": [-0.11, 2.21, 2.5], "Hf176": [-2.53, 1.89, -1.39], "O250": [0.37, -3.14, -1.47], "O75": [-3.24, -0.99, 1.38], "O206": [1.45, -0.27, 3.54], "O71": [2.92, 0.21, -2.55], "O80": [-3.89, 0.24, -1.51], "O82": [-3.82, 1.66, 0.62], "O185": [-1.11, 3.36, -2.46], "O112": [-2.15, 3.7, 2.41], "Hf171": [-3.73, -1.05, 3.39], "O199": [-3.92, 2.91, -2.38], "Hf156": [-2.39, 5.04, 0.89], "Hf154": [-0.83, 5.3, -2.21]}, "end, those over 0.1 Å from the start": {"H265": [0.11, -0.35, 0.64], "H264": [-0.14, -0.11, 1.31], "O262": [0.87, -0.15, -1.06], "Hf149": [0.88, 1.89, 0.62], "Hf170": [-0.23, -1.19, -2.39], "O125": [-1.17, 1.86, 0.1], "Hf172": [2.76, -0.75, -0.59], "O239": [-1.98, -1.71, -1.29], "O113": [-0.93, -2.53, 1.31], "O234": [-1.46, 0.68, -2.62], "O115": [1.88, -2.27, 0.57], "O227": [-1.26, 0.01, 3.0], "O114": [-0.11, 2.1, 2.46], "Hf176": [-2.55, 1.8, -1.41], "O250": [0.38, -3.11, -1.44], "O206": [1.41, -0.31, 3.54], "O71": [3.01, 0.22, -2.6], "O225": [0.41, 0.1, -4.08], "O80": [-3.9, 0.2, -1.53], "O82": [-3.87, 1.69, 0.6], "O185": [-1.15, 3.35, -2.34], "O135": [1.56, 3.64, 1.57], "O112": [-2.08, 3.63, 2.18], "Hf171": [-3.72, -1.06, 3.4], "O199": [-3.95, 2.89, -2.38], "Hf154": [-0.85, 5.3, -2.19]}}, "run_times": ["r²SCAN relaxation in our DFT code (263 atoms): 108 s on 16 vCPUs (AMD EPYC).", "r²SCAN single point with a search for lower states in our DFT code, 4 runs (263 to 264 atoms): 173 to 276 s each on 32 vCPUs (AMD EPYC).", "sketches of the reaction's routes from a model of springs: 5 s on 2 vCPUs (AMD EPYC).", "searches for saddles and their ends with a learned potential, and not DFT (264 atoms): 101 s on one shared H100.", "r²SCAN single point in our DFT code, 4 runs (264 atoms): 63 to 129 s each on 16 vCPUs (AMD EPYC, Intel Xeon).", "r²SCAN relaxation of a reaction's end in our DFT code, 4 runs (264 atoms): 231 to 313 s each on 16 vCPUs (AMD EPYC, Intel Xeon).", "r²SCAN elastic band in our DFT code (264 atoms): 1,089 s on 32 vCPUs (AMD EPYC).", "HSE06 relaxation in our DFT code (263 atoms): 42 s on one H200.", "HSE06 single point with a search for lower states in our DFT code (263 atoms): 1,211 s on 32 vCPUs (AMD EPYC).", "HSE06 relaxation of a reaction's end in our DFT code, 2 runs (264 atoms): 25 to 28 s each on one H200.", "HSE06 elastic band in our DFT code (264 atoms): 194 s on one H200.", "HSE06 single point with a search for lower states in our DFT code, 3 runs (264 atoms): 58 to 67 s each on one H200.", "HISS single point with a search for lower states in our DFT code, 3 runs (264 atoms): 80 to 136 s each on one H200.", "HISS single point with a search for lower states in our DFT code (263 atoms): 1,617 s on 32 vCPUs (AMD EPYC).", "r²SCAN displacements of hydrogen in our DFT code, 3 runs (264 atoms): 422 to 712 s each on 16 vCPUs (AMD EPYC)."]}